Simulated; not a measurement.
{"formula": "Ti3GeC2", "space_group": "P6_3/mmc", "property": "a first look at the phonon spectrum and its stability", "method": {"name": "harmonic phonons in a learned potential, starting from the crystal as relaxed in r²SCAN", "program": "the learned potential PET-OMat", "settings": {"potential": "PET-OMat"}, "run_in": "PET-OMat", "by_quantity": ["standard entropy: PET-OMat, harmonic, on a structure that the potential relaxed and DFT didn't, at 298 K", "heat capacity: PET-OMat, harmonic, at constant volume, on a structure that the potential relaxed and DFT didn't, at 298 K", "highest phonon at Γ without LO–TO splitting: PET-OMat, harmonic, on a structure that the potential relaxed and DFT didn't"], "in_general": "The potential, and not DFT, relaxes the crystal. Force constants come from moving each atom in a supercell. A potential has no electric fields or spins, so the LO–TO splitting is missing. In PET-MAD, 14 of 217 non-magnetic crystals known at room temperature have imaginary modes, and nine in ten of the stable ones' entropies lie within 8% of measured ones (CRC Handbook; Robie and Hemingway, 1995). The potential gives the forces, and no DFT is run. Our own scripts relax the crystal, and find the force constants and frequencies at the calculated wavevectors. phonopy interpolates, and the scripts sum over its modes."}, "notes": ["Dispersion: every mode's frequency in cm⁻¹ along three lines from Γ, in the reciprocal axes of the conventional cell, up to the wave that doubles the primitive cell. A point with * is interpolated."], "structure": {"cell": {"a": 3.09, "c": 17.803}, "sites": [["Ti", "2a", 0, 0, 0], ["Ti", "4f", "1/3", "2/3", 0.1328], ["Ge", "2b", 0, 0, 0.25], ["C", "4f", "1/3", "2/3", 0.572]], "relaxed_in": "r²SCAN", "starting_structure": "a calculated one from the Materials Project"}, "values": {"has_no_imaginary_phonon_by_a_learned_potential": true, "lowest_optical_phonon_at_Γ_(negative_if_imaginary)_by_a_learned_potential_in_cm⁻¹": 77, "highest_phonon_at_Γ_without_the_LO_shift_by_a_learned_potential_in_cm⁻¹": 648, "lowest_phonon_among_the_waves_that_double_the_cell_(negative_if_imaginary)_by_a_learned_potential_in_cm⁻¹": 43, "most_imaginary_phonon_(negative_or_0_if_there_is_none)_by_a_learned_potential_in_cm⁻¹": 0, "top_of_the_phonon_spectrum_by_a_learned_potential_in_cm⁻¹": 683, "mean_phonon_frequency_by_a_learned_potential_in_cm⁻¹": 365, "ratio_of_the_lowest_phonon_gap's_upper_edge_to_its_lower_(1_if_there_is_no_gap)_by_a_learned_potential": 1.38, "zero-point_energy_by_a_learned_potential_in_meV_per_atom": 67.9, "vibrational_entropy_at_298_K_by_a_learned_potential_in_J/(K·mol_of_atoms)": 18.1, "harmonic_heat_capacity_at_298_K_by_a_learned_potential_in_J/(K·mol_of_atoms)": 18.9}, "notes_on_the_results": {"notes": ["Harmonic phonons in the learned potential PET-OMat, which learned PBE, from moving each atom in a supercell at least 10 Å across. The potential itself relaxed the crystal, to 12.41 Å³ per atom, and every value here is for that structure, which DFT didn't relax.", "Stability: no mode is imaginary at the wavevectors that were calculated, and the interpolation finds none between them, though it can miss a weak instability to a uniform strain.", "At Γ the optical modes are at 77 (×2), 87 (×2), 123 (×2), 124, 149, 175 (×2), 179 (×2), 225, 264, 273 (×2), 273 (×2), 296, 393, 400, 553, 554, 609 (×2), 609 (×2), 619 (×2), 619 (×2), 644 and 648 cm⁻¹. The whole spectrum's top is 683 cm⁻¹.", "On the zone's boundary, where a wave doubles the cell, the lowest mode at each point is 43 cm⁻¹ at A, 114 cm⁻¹ at M and 114 cm⁻¹ at L. The softest has 60% of its kinetic energy on Ti and 30% on Ge, and moves the atoms mostly perpendicular to c.", "Branches, with each element's share of their kinetic energy: 24 from 0 to 400 cm⁻¹ (72% Ti, 25% Ge); 12 from 553 to 683 cm⁻¹ (94% C). The gap between them is 153 cm⁻¹ wide, and the frequency of its upper edge is 1.38 times that of its lower edge.", "The mean frequency is 365 cm⁻¹. By element it is 287 for Ti, 148 for Ge and 589 for C. At 298 K the root-mean-square displacement along one axis, averaged over all directions, is 0.055 Å for Ti, 0.079 Å for Ge and 0.061 Å for C.", "The zero-point energy is 67.9 meV per atom, and the vibrational free energy, with it, is 44 meV per atom at 298 K, −38 at 600 K and −202 at 1000 K. At 298 K the entropy is 18.1 and the heat capacity at constant volume 18.9 J/(K·mol of atoms), which is 76% of 3R. These leave out anharmonicity, thermal expansion and any part of the electrons or spins.", "Along (ζ, 0, 0), ζ = 0: 0 (×3), 77 (×2), 87 (×2), 123 (×2), 124, 149, 175 (×2), 179 (×2), 225, 264, 273 (×2), 273 (×2), 296, 393, 400, 553, 554, 609 (×2), 609 (×2), 619 (×4), 644, 648; ζ = 1/4*: 98, 100, 112, 126, 145, 160, 169, 173, 195, 203, 215, 216, 221, 245, 264, 265, 271, 281, 281, 286, 325, 334, 372, 374, 566, 568, 603, 604, 605, 606, 609, 610, 619, 621, 640, 642; ζ = 1/2: 114 (×2), 142, 143, 191, 193, 247, 251, 253, 257, 264, 266, 276, 282, 283, 286 (×2), 286, 329, 338, 339, 340, 386, 390, 566, 567, 577, 578, 592, 594, 604, 606, 641, 644, 682, 683.", "Along (ζ, ζ, 0), ζ = 0: as above; ζ = 1/3: 112 (×2), 131 (×2), 193, 194, 271, 271 (×2), 272 (×2), 287, 290 (×2), 291 (×2), 295, 314, 336, 342, 350 (×2), 350 (×2), 570 (×2), 571 (×2), 618, 621, 643 (×2), 643 (×2), 654, 657; ζ = 1/2: 114 (×2), 142, 143, 191, 193, 247, 251, 253, 257, 264, 266, 276, 282, 283, 286 (×2), 286, 329, 338, 339, 340, 386, 390, 566, 567, 577, 578, 592, 594, 604, 606, 641, 644, 682, 683.", "Along (0, 0, ζ), ζ = 0: as above; ζ = 1/4*: 22 (×2), 35, 63 (×2), 99 (×2), 102, 120 (×2), 168, 176 (×2), 179 (×2), 215, 272, 273 (×2), 273 (×2), 293, 394, 399, 553, 554, 609 (×2), 609 (×2), 619 (×4), 644, 647; ζ = 1/2: 43 (×4), 70 (×2), 111 (×4), 178 (×4), 193 (×2), 273 (×4), 284 (×2), 397 (×2), 553 (×2), 609 (×4), 619 (×4), 646 (×2)."]}, "run_times": {"this_calculation": ["The learned potential PET-OMat, relaxation, and finite-displacement phonons in a supercell (288 atoms, 72 displacements): 35 s on 4 vCPUs (AMD EPYC).", "phonopy, phonon spectrum and thermal properties from given force constants (12 atoms): 1 s on 4 vCPUs (AMD EPYC).", "phonopy, phonon dispersion from given force constants (12 atoms): 1 s on 4 vCPUs (AMD EPYC).", "Together these used 2.5 vCPU-minutes."]}}